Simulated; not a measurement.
{"property": "binding of a point defect to a dislocation", "host": "SiC", "host_structure": "zinc-blende", "dislocation": "perfect screw dislocation", "burgers_vector": "1/2⟨110⟩, 3.08 Å long", "line": "⟨110⟩", "form": "glide set, reconstructed with a double period, which in r²SCAN lies 0.05 eV/Å above the lowest form found", "defect": "Si in place of C", "series": ["Substitutes for C, and its vacancy, at the perfect screw dislocation (glide set) in 3C-SiC, by defect", "Si in place of C at the dislocations of 3C-SiC, by dislocation"], "definition": "The defect's energy in the perfect crystal less that at its best place found at the core, each over the same cell without it, so that a positive value means attraction. The defect is defined by the atoms added and removed, and may take any shape. The main value has the Fermi level at the middle of each method's own gap, and on each side the charge that HSE06 makes stable there, among those found. The cores' own bands keep their filling.", "cell": "A periodic cell of 576 atoms, 12.3 Å long along the line, has two straight dislocations of opposite sign. Each lies 15 Å from the nearest other, and the cell was strained to cancel its mean stress, except along the line. They were begun undissociated, and the cell is too small for widely split partials. One dislocation takes the defect.", "method": "Plane-wave PAW DFT in our DFT code, at 0 K, with no vibrations or spin–orbit coupling. Every run has a cutoff of 330 eV (the middle of its fade, and below the program's default for many elements) and Gaussian smearing of 0.01 eV. r²SCAN relaxed the structures, at its own lattice. The values in HSE06 and a dielectric-dependent r²SCAN hybrid (15.3% exact exchange, which is 1/ε∞ in r²SCAN) are single points on those. Each supercell's energy follows our DFT code's search for lower electronic states, magnetic ones included. The reference is a perfect supercell of 576 atoms with the same length along the line. Forces are under 0.02 eV/Å, at the k-point (¼, ¼, ¼). Charged cells have Kumagai and Oba's correction, with r²SCAN's static permittivity (a mean of 9.8), and the two cells are aligned by the potential at the atoms farthest from the cores. A charge counts only where our own test finds its carriers bound to the defect, and not spread through the cell or along a core. A carrier that only a hybrid's own relaxation would trap is missed.", "search": "At the core the learned potential PET-MAD made 61 relaxations, from unlike sites and from random leaps. At each charge of the main search another learned potential relaxed 40 starts. DFT relaxed 14 structures: the lowest of those and some sites picked for their strain or bonding, and at other charges its own lowest and some with a bond opened. The perfect crystal was searched likewise, with 9 in DFT.", "known_errors": "This kind of calculation missed its small check against measurements. In Si, r²SCAN binds neutral O 44% and neutral B 90% more strongly than measured, and neutral Au 53% more weakly, though measurements average over sites. A weaker check of sites, mostly against images of nitride alloys, passed with 9 of 10: in eight cases in GaN, AlN and diamond (four from one experiment) r²SCAN puts the solute on the observed side of the core, as its size alone would, and in GaN it picks the dislocation that gathers more Al, but not the one that gathers more Mg. Binding energies in other hosts, and the charge levels, are unchecked. In 15 repeats, a cell with 1.8 times the atoms changed r²SCAN's binding by 0.025 eV (3%) on average, and by up to 0.08 eV (20%) for a charged dopant in GaAs. In 5, a longer line changed it by 0.016 eV (1%) on average. In 29 random cases, two searches from different seeds, one twice as wide and neither with exchanges of atoms, gave main values within 0.05 eV in 25. For a vacancy and an interstitial in SiC they differed by 0.6 and 0.7 eV (19 and 66%). In 6 cases the energy at some charge differed by over 0.1 eV, so the other charges and the levels are less sure. On 67 bindings in 14 semiconductors, r²SCAN in VASP differed by 0.024 eV (2%) on average, and at most by 0.18 eV (43%), for Cu in InP. That leaves out five in which VASP ended in another spin state, and those in which it gave no value. In 58 tests of r²SCAN, PBEsol and RPBE on small cells, these settings gave forces within 0.5% of those at 600 eV with the default cores.", "charge": {"at_the_core": 0, "in_the_perfect_crystal": 0}, "binding_energy_eV": {"r²SCAN": 2.63, "HSE06": 2.58, "dielectric-dependent r²SCAN hybrid": 2.67}, "agreement": "All find attraction. They span 0.09 eV, or 3% of their mean size.", "by_charge": {"+2": {"r²SCAN at the core": "2 C + 1 Si at 1.82–2.19 Å, 0.0 μB", "r²SCAN in the perfect crystal": "4 Si at 2.16–2.23 Å, 0.0 μB, and metastable, as freeing carriers to a band gains 0.18 eV"}, "+1": {"r²SCAN at the core": "1 C + 2 Si at 1.84–2.20 Å, 1.0 μB", "r²SCAN in the perfect crystal": "4 Si at 2.15–2.20 Å, 1.0 μB", "binding_eV": {"r²SCAN": 3.02, "HSE06": 3.06}}, "0": {"r²SCAN at the core": "1 C + 3 Si at 1.87–2.25 Å, 0.0 μB", "r²SCAN in the perfect crystal": "4 Si at 2.15 Å, 0.0 μB", "binding_eV": {"r²SCAN": 2.63, "HSE06": 2.58}}, "−2": {"r²SCAN at the core": "leaves electrons in a band", "r²SCAN in the perfect crystal": "leaves electrons in a band"}}, "charge_levels": {"about": "Transitions between the charges that count, in eV above the perfect crystal's valence edge, so with no shallow, hydrogen-like ones. HSE06 has only the charges that r²SCAN makes stable, or nearly so, in or near its gap, at the core or in the crystal. The core's are given only within the window in which the clean core stays neutral, as judged by the clean array's bands and by opening a bond to trap two carriers.", "r²SCAN": {"crystal's_gap": 1.72, "in_the_perfect_crystal": {"+1/0": 0.12}, "window": [0.28, 1.72], "at_the_core": {"+1/0": 0.5}, "binding_eV_with_the_Fermi_level_at_the_window's_ends": [2.85, 2.63]}, "HSE06": {"crystal's_gap": 2.23, "in_the_perfect_crystal": {"+1/0": 0.32}, "window": [0.49, 2.23], "at_the_core": {"+2/+1": 0.6, "+1/0": 0.81}, "binding_eV_with_the_Fermi_level_at_the_window's_ends": [3.0, 2.58]}}, "by_place": {"about": "r²SCAN's binding at each unlike place that it relaxed, with the charge 0 there and in the perfect crystal.", "columns": ["x from the core's middle (Å)", "y", "the clean site's volume (% over the crystal's)", "nearest atoms", "binding (eV)"], "rows": [[0.4, -0.3, -5.6, "1 C + 3 Si at 1.87–2.25 Å", 2.63], [0.4, -0.3, -5.7, "1 C + 3 Si at 1.87–2.25 Å", 2.62], [-1.4, -2.6, 4.6, "4 Si at 2.12–2.24 Å", 1.22], [-7.7, -7.7, 0.3, "4 Si at 2.15–2.16 Å", 0.09, "between the dislocations"]]}, "structures_in_r²SCAN": {"about": "Of the main states. Atoms are given in Å from the guest, with z along the line, and at the core y normal to {111}. The crystal's nearest neighbours are 1.89 Å apart. A Löwdin charge depends on its basis, and suits only a comparison of the two places.", "clean_core": {"period_ang": 6.16, "in_6.16_ang_of_line": {"rings_of_3_4_5_or_7_atoms": {"5": 4, "7": 8}, "atoms_without_their_four_usual_neighbours": {"C bonded to 1 C and 3 Si": 2, "Si bonded to 3 C and 1 Si": 2}}, "shortest_and_longest_bonds_ang": {"Si–C": [1.82, 2.04], "C–C": [1.68, 1.68], "Si–Si": [2.52, 2.52]}, "least_and_greatest_bond_angle_deg": [89, 128]}, "at_the_core": {"ang_from_the_core's_middle": 0.5, "clean_site's_Voronoi_volume_percent_over_the_crystal's": -5.6, "clean_site's_neighbours": {"C": 1, "Si": 3}, "electron's_potential_energy_at_the_clean_site_over_the_far_atoms'_eV": -0.74, "nearest_atoms": "1 C + 3 Si at 1.87–2.25 Å", "ang_off_its_site": 0.17, "host_atoms_that_moved_over_0.3_bonds": 0, "Lowdin_charge_e": 0.22, "moment_added_to_the_cell_muB": 0.0, "atoms": ["Si 0.00 0.00 0.00", "C 0.08 -0.08 -1.87", "Si -1.45 0.94 1.27", "Si -0.07 -2.11 0.53", "Si 1.80 0.76 1.12", "Si 1.76 0.68 -1.94", "C 2.70 0.01 -0.49", "C 0.90 -2.63 -0.97", "Si -1.27 0.87 -2.63", "C -1.23 2.73 0.66", "Si -0.04 -1.89 -2.48", "C -1.91 -2.47 0.12", "Si 0.60 3.21 0.22", "C -3.09 0.11 1.14", "Si 2.64 -1.88 -0.71", "C 1.57 2.54 -1.47"]}, "in_the_perfect_crystal": {"nearest_atoms": "4 Si at 2.15 Å", "ang_off_its_site": 0.0, "host_atoms_that_moved_over_0.3_bonds": 0, "Lowdin_charge_e": -0.18, "moment_added_to_the_cell_muB": 0.0, "relaxation_volume_from_the_cell's_pressure_ang3": 15.8, "atoms": ["Si 0.00 0.00 0.00", "Si -1.02 0.72 1.75", "Si -1.02 0.72 -1.75", "Si 2.03 0.72 0.00", "Si 0.00 -2.15 0.00", "C 0.00 0.00 -3.15", "C 0.00 0.00 3.15", "C 2.74 0.00 1.58", "C 2.74 0.00 -1.58", "C 0.91 -2.58 1.58", "C 0.91 -2.58 -1.58", "C 1.83 2.58 0.00", "C -1.83 -2.58 0.00", "C -0.92 2.59 1.58", "C -2.74 0.00 1.58", "C -0.92 2.59 -1.58", "C -2.74 0.00 -1.58"]}}, "run_times": ["r²SCAN relaxation of the host alone in the dipole's cell, with a search for lower electronic states, in our DFT code (576 atoms): 334 s on 16 vCPUs (AMD EPYC).", "a search of a defect's sites and shapes, with the learned potential PET-MAD, 2 runs (576 atoms): 303 to 350 s each on 16 vCPUs (AMD EPYC).", "r²SCAN relaxation of the defect in the dipole's cell, with a search for lower electronic states, in our DFT code, 14 runs (576 atoms): 17 to 51 s each on one H100.", "relaxations with a learned potential, and not DFT, 8 runs (576 atoms): 5 to 10 s each on one shared H100.", "r²SCAN relaxation of the host after the guest has left, in the dipole's cell, with a search for lower electronic states, in our DFT code (576 atoms): 22 s on one H100.", "HSE06 single point of the defect in the dipole's cell, with a search for lower electronic states, in our DFT code, 3 runs (576 atoms): 30 to 33 s each on one H100.", "HSE06 single point of the host alone in the dipole's cell, with a search for lower electronic states, in our DFT code (576 atoms): 31 s on one H100.", "r²SCAN relaxation of carriers that the clean core traps, in the dipole's cell, with a search for lower electronic states, in our DFT code, 4 runs (576 atoms): 308 to 1,838 s each on 16 vCPUs (AMD EPYC).", "HSE06 single point of carriers that the clean core traps, in the dipole's cell, with a search for lower electronic states, in our DFT code (576 atoms): 28 s on one H200.", "HSE06 single point of carriers that the clean core traps, in the dipole's cell, with a search for lower electronic states, in our DFT code (576 atoms): 31 s on one H100.", "dielectric-dependent r²SCAN hybrid single point of the defect in the dipole's cell, with a search for lower electronic states, in our DFT code (576 atoms): 41 s on one H100.", "dielectric-dependent r²SCAN hybrid single point of the host alone in the dipole's cell, with a search for lower electronic states, in our DFT code (576 atoms): 40 s on one H200.", "r²SCAN relaxation of the host alone in the perfect supercell, with a search for lower electronic states, in our DFT code (576 atoms): 245 s on 16 vCPUs (AMD EPYC).", "r²SCAN relaxation of the defect in the perfect supercell, with a search for lower electronic states, in our DFT code, 9 runs (576 atoms): 249 to 1,307 s each on 16 vCPUs (AMD EPYC).", "HSE06 single point of the defect in the perfect supercell, with a search for lower electronic states, in our DFT code, 2 runs (576 atoms): 39 to 80 s each on one H200.", "HSE06 single point of the host alone in the perfect supercell, with a search for lower electronic states, in our DFT code (576 atoms): 29 s on one H200.", "HSE06 single point of the defect in the perfect supercell, with a search for lower electronic states, in our DFT code (576 atoms): 31 s on one H100.", "dielectric-dependent r²SCAN hybrid single point of the defect in the perfect supercell, with a search for lower electronic states, in our DFT code (576 atoms): 42 s on one H100.", "dielectric-dependent r²SCAN hybrid single point of the host alone in the perfect supercell, with a search for lower electronic states, in our DFT code (576 atoms): 36 s on one H200."]}